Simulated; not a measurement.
{"formula": "MgNb2O6", "space_group": "Pbcn", "property": "relaxed structure and ground state", "method": {"name": "r²SCANh", "program": "dft", "in_general": "The crystal is relaxed with density functional theory in a plane-wave PAW code, using r²SCANh, a hybrid of r²SCAN with a tenth of exact exchange, with spin. DFT starts from a learned potential's guess (PET-MAD or PET-OMat) where that lies near the starting structure, and from the starting structure too where the guess goes far. A few collinear magnetic orders are tried wherever a moment survives, and the relaxation keeps the starting symmetry unless such an order lowers it. All this is at 0 K, for perfectly ordered crystals, without zero-point energy, spin–orbit coupling, a Hubbard U or long-range dispersion forces. Here r²SCAN relaxes each crystal first and searches its magnetic orders. r²SCANh then relaxes it again on a coarser k-mesh, and its energy is corrected to the usual mesh by the change that r²SCAN shows between the two. That leaves an error of about 2 meV per atom in an insulator, and up to 20 in a metal. Where both functionals give a crystal no moments and a gap of over 0.15 eV, and r²SCAN shows that the coarser mesh displaces its structure, that is corrected in the same way."}, "structure": {"cell": {"a": 14.187, "b": 5.696, "c": 5.015}, "sites": [["Mg", "4c", 0, 0.1655, 0.25], ["Nb", "8d", 0.1597, 0.316, 0.7476], ["O", "8d", 0.0794, 0.1155, 0.5904], ["O", "8d", 0.096, 0.3949, 0.0708], ["O", "8d", 0.2443, 0.3751, 0.4198]], "relaxed_in": "r²SCANh", "starting_structure": "a measured one from the Crystallography Open Database", "before_relaxation": {"space_group": "Pbcn", "cell": {"a": 14.188, "b": 5.7, "c": 5.033}, "sites": [["Mg", "4c", 0, 0.1688, 0.25], ["Nb", "8d", 0.1599, 0.3181, 0.7462], ["O", "8d", 0.0796, 0.1163, 0.5923], ["O", "8d", 0.0955, 0.3944, 0.0679], ["O", "8d", 0.244, 0.3778, 0.4167]]}}, "values": {"volume_Å3_per_atom": 11.26, "density_g_per_cm3": 5.02, "formation_energy_eV_per_atom": -3.008, "band_gap_eV": 5.02, "least_direct_gap_eV": 5.02, "magnetic_order": "none"}, "measured": ["Measured at an unlisted temperature: a = 14.188 Å, b = 5.700 Å and c = 5.033 Å (Pagola et al., Journal of Solid State Chemistry, 1997; COD 9012222). The relaxed volume is 0.4% smaller. In the measured cell, the relaxed fractional coordinates put every atom within 0.03 Å of its measured place."], "notes_on_the_results": {"notes": ["Relaxed MgNb₂O₆: space group Pbcn, 36 atoms in the primitive cell, 11.26 Å³ per atom, 5.02 g/cm³", "Neighbours: Mg has 6 O (2 at 2.06, 2 at 2.09 and 2 at 2.11 Å) [MgO₆ octahedron, angles 82 to 103°]. Nb has 6 O at 1.80 to 2.30 Å [NbO₆ octahedron, uneven bonds, angles 75 to 106°]. O1 has 1 Nb at 1.80 Å and 2 Mg at 2.06 and 2.11 Å. O2 has 2 Nb at 1.91 and 2.08 Å and 1 Mg at 2.09 Å. O3 has 3 Nb (1 at 1.95, 1 at 2.06 and 1 at 2.30 Å). The shortest Mg–Mg distance is 3.14 Å, Nb–Nb 3.27 Å and Mg–Nb 3.48 Å.", "Formation energy: −3.008 eV per atom, from hcp Mg (space group P6_3/mmc), bcc Nb (space group Im-3m) and O₂ molecules.", "Magnetism: no moments.", "r²SCAN had relaxed the crystal to 11.35 Å³ per atom.", "Band gap (r²SCANh): 5.02 eV, direct, at Γ. On this structure r²SCAN's gap is 4.16 eV, and direct."]}, "run_times": {"this_calculation": ["The learned potential PET-MAD, first guess at the structure, which DFT may not use (36 atoms): 94 s on 4 vCPUs (AMD EPYC).", "r²SCAN single point, 2 runs (36 atoms): 10 s (8 k-points) and 27 s (24 k-points, spin-polarised) on 4 vCPUs (AMD EPYC).", "r²SCAN single point, 2 runs (36 atoms, 100 k-points): 11 to 16 s each on 16 vCPUs.", "r²SCAN relaxation (36 atoms, 24 k-points, 6 steps): 10 s on 16 vCPUs (AMD EPYC).", "r²SCANh relaxation (36 atoms, 8 k-points, 5 steps): 48 s on 16 vCPUs (AMD EPYC).", "r²SCAN single point with band energies (36 atoms, 24 k-points, bands at 47 k-points): 20 s on 16 vCPUs (Intel Xeon).", "r²SCAN single point with band energies (36 atoms, 24 k-points, bands at 4 k-points): 21 s on 4 vCPUs (AMD EPYC).", "r²SCANh single point with band energies (36 atoms, 18 k-points, bands at 1 k-point): 30 s on 16 vCPUs (AMD EPYC).", "Together these used 46 vCPU-minutes."]}}